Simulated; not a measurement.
{"formula": "C4H7NO2S", "space_group": "P2_12_12_1", "property": "band gap under pressure", "method": {"name": "r²SCAN+rVV10, from cells of slightly less and more volume with the shape and atoms relaxed, at 0 K", "program": "dft", "known_error": "In our tests of r²SCAN on nine mostly stiff crystals without moments, the gap's dE/d ln V was on average 1.0 eV from the measured one and its dE/dP 7 meV per GPa, though a soft crystal's error per GPa can be many times that."}, "notes": ["Its molecules, chains or layers are only weakly bound to one another, so the modulus, and any slope per GPa, is rough.", "The remaining notes are on the crystal's structure and ground state.", "In a crystal of molecules, the gap in r²SCAN+rVV10 was typically 35 to 45% narrower than by G₀W₀ in our tests."], "caution": "Some of these results are doubtful; see the notes after them.", "values": {"gap_slope_with_pressure_meV_per_GPa": 28.3, "gap_slope_with_log_volume_eV": -0.54, "least_direct_gap_slope_with_log_volume_eV": 0.69, "hydrostatic_bulk_modulus_GPa": 19.1}, "structure": {"cell": {"a": 5.618, "b": 9.655, "c": 9.793}, "sites": [["C", "4a", 0.0852, -0.0048, 0.3183], ["C", "4a", 0.0894, 0.5541, 0.416], ["C", "4a", 0.1319, 0.0102, 0.166], ["C", "4a", 0.1265, 0.8099, 0.7794], ["H", "4a", 0.0262, 0.3605, 0.6727], ["H", "4a", 0.0171, 0.9299, 0.6139], ["H", "4a", 0.0919, 0.4546, 0.1612], ["H", "4a", 0.0901, 0.7011, 0.7606], ["H", "4a", 0.1959, 0.9129, 0.1222], ["H", "4a", 0.2188, 0.9289, 0.3665], ["H", "4a", 0.2335, 0.8116, 0.5762], ["O", "4a", 0.0657, 0.6498, 0.5006], ["O", "4a", 0.2253, 0.5151, 0.8917], ["N", "4a", 0.1774, 0.8829, 0.6481], ["S", "4a", 0.1102, 0.171, 0.3827]], "relaxed_in": "r²SCAN+rVV10", "starting_structure": "a measured one from the Crystallography Open Database"}, "ground_state": {"method": "r²SCAN+rVV10", "program": "dft", "energy_above_hull_meV_per_atom": 159, "band_gap_eV": 4.76, "magnetic_order": "none"}, "notes_on_the_results": {"notes": ["With 2% less and more volume (steps of 0.02 in ln V), and the shape and atoms relaxed, the pressure changes by +0.41 and −0.35 GPa, which is a bulk modulus of 19.1 GPa. Each 1% of volume changes a by 0.18%, b by 0.55% and c by 0.27%.", "The r²SCAN+rVV10 gap changes by +9 meV when squeezed and by −13 meV when stretched, so dE/d ln V is −0.54 eV and dE/dP is 28.3 meV per GPa.", "The least direct gap changes by −16 meV when squeezed and by +12 meV when stretched, so its dE/d ln V is 0.69 eV and its dE/dP is −35.9 meV per GPa.", "A slope of under 1 eV in the volume is within the method's error, so even its sign is unsure.", "The remaining notes are on the crystal's structure and ground state.", "Its volume ends 5% smaller than in the measured structure from which it began. The calculation leaves out thermal and zero-point expansion."]}, "run_times": {"this_property": ["r²SCAN+rVV10 relaxation in a fixed cell, 8 runs (60 atoms, 72 k-points): from 24 s (1 step) to 1.8 min (10 steps) on 16 vCPUs (Intel Xeon), summing to 8.1 min.", "r²SCAN+rVV10 single point with band energies, 3 runs (60 atoms, 16 k-points): from 34 s to 37 s (both of those: bands at 70 k-points) on 16 vCPUs (Intel Xeon), summing to 1.8 min.", "Together these used 2.6 vCPU-hours."]}}